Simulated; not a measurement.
{"formula": "Li3Sb", "space_group": "Fm-3m", "property": "dielectric response", "method": {"name": "r²SCAN perturbation theory, at 0 K", "program": "dft", "known_error": "In our tests against measurements, in r²SCAN, electronic permittivities of main-group and closed-shell compounds were typically 4% too high (65 crystals), and static ones from 20 to 40 were 16% off (20, mostly measured at room temperature)."}, "notes": ["In our tests on crystals that have gaps under 1.5 eV and no Pb or Bi, the electronic permittivity was up to 40% off.", "The indices and the reflectance, at normal incidence, hold well below the gap and above the vibrations, and the polarisability is by Clausius and Mossotti's relation.", "Tensors have x along a and y in the plane of a and b, and a Born tensor is that of the atom at its site's listed position, with a row for each direction of the field. An element's sites are numbered in the structure's order.", "The listed frequencies are harmonic, at Γ and transverse, with each degenerate set given once. Stability away from Γ wasn't calculated.", "The values leave out spin–orbit coupling.", "The remaining notes are on the crystal's structure and ground state.", "A real form can lie above another if it is made at high pressure or temperature. DFT can also misrank two forms, as r²SCAN puts rutile above anatase, and hcp Co above bcc.", "With spin–orbit coupling a gap in r²SCAN is usually too narrow, so it needn't be nearer the real one than the gap without."], "caution": "The crystal's structure or ground state is in some doubt; see the notes after the results.", "values": {"static_permittivity": 21.8, "electronic_permittivity": 8.7, "ionic_permittivity": 13.1, "refractive_index": 2.95, "principal_refractive_indices": [2.95, 2.95, 2.95], "birefringence": 0.0, "reflectance_below_the_gap": 0.244, "electronic_polarisability_Å3_per_formula_unit": 12.0, "static_permittivity_tensor": [[21.8, 0, 0], [0, 21.8, 0], [0, 0, 21.8]], "electronic_permittivity_tensor": [[8.7, 0, 0], [0, 8.7, 0], [0, 0, 8.7]], "born_charges_e": [{"site": "Li1", "mean": 1.44}, {"site": "Li2", "mean": 0.73}, {"site": "Sb", "mean": -2.9}], "infrared_active_frequencies_cm-1": [164, 337], "permittivity_that_each_adds": [13.0, 0.14], "other_optical_frequencies_cm-1": [337], "highest_polar_longitudinal_frequency_cm-1": 342}, "structure": {"cell": {"a": 6.546}, "sites": [["Li", "4a", 0, 0, 0], ["Li", "8c", 0.25, 0.25, 0.25], ["Sb", "4b", 0.5, 0.5, 0.5]], "relaxed_in": "r²SCAN", "starting_structure": "a measured one from the Crystallography Open Database"}, "ground_state": {"method": "r²SCAN", "program": "dft", "energy_above_hull_meV_per_atom": 10, "magnetic_order": "none"}, "notes_on_the_results": {"notes": ["Of the 13.1 that the ions add to the mean permittivity, 13.0 comes from the vibration at 164 cm⁻¹ (kinetic energy 89% Li and 11% Sb). The polar vibrations' mean frequency, weighted by what each adds and taken over inverse squares, is 165 cm⁻¹.", "The lowest optical vibration's kinetic energy is 89% Li and 11% Sb, and the highest one's 100% Li.", "The structure's symmetry forbids piezoelectricity.", "The remaining notes are on the crystal's structure and ground state.", "The crystal lies 10 meV per atom above another structure of this formula, a measured one (COD 1010289) in space group P6_3/mmc.", "Without spin–orbit coupling, a narrow gap in r²SCAN of a compound of Sb, Te, Hg or Tl can be too wide as well as too narrow."]}, "run_times": {"this_property": ["r²SCAN DFPT Γ-point phonons, permittivity and Born charges with their ground state (4 atoms, 5×5×5 k-mesh, 7×7×7 k-mesh for the density and further k-points of its own for the field's response): 33 s on 4 vCPUs (Intel Xeon).", "r²SCAN DFPT Γ-point phonons with their ground state (4 atoms, 8×8×8 k-mesh): 11 s on 4 vCPUs (Intel Xeon).", "Together these used 2.9 vCPU-minutes."]}}